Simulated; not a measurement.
{"formula": "Bi2Te2O5(TeO3)2", "space_group": "P2_1/c", "property": "point defect", "of": {"defect": "O vacancy", "site": ["O", "4e", 0.0637, 0.6466, 0.3444]}, "method": {"name": "r²SCAN supercell at one k-point, searched from several starting structures in PBEsol, corrected for its size, and set against HSE06's band edges", "program": "VASP 6.6.1, with our DFT code for the band edges and the permittivity, and pydefect 0.10.1 for the correction", "known_error": "Seven anion vacancies' levels were 0.6 eV from measured ones on average; formation energies were 0.5 eV off for Schottky and Frenkel pairs, nearly all in halides, and a like calculation of neutral oxygen vacancies was 0.8 eV off."}, "notes": ["Charges from +2 to −2 were calculated, in a supercell of 136 atoms whose images lie 10.7 Å apart. There, at one mean-value k-point, away from Γ, VASP relaxed twelve defect structures with PBEsol, and then, with r²SCAN, the best at each charge that the defect held. A relaxation stops, often at its first step in the second functional, once it is predicted to gain under 4 meV more in the first or 8 meV in the second, and that gain is counted. One that runs out of steps may have up to 50 meV left. The size correction (after Kumagai and Oba) uses a static permittivity of 25 to 30 by axis. Of three sites it is on the one that is lowest at a charge of +2, by 0.21 and 0.58 eV in PBEsol. Its other charges were started only there, and on another site its levels may differ. Of the eleven sites that O has, only three were calculated.", "Only the nearest neighbours are listed, so longer bonds may be left out. In such a compound of Bi, HSE06's gap may be too wide as well as too narrow, and the levels' depths err with it. The edges' error also passes into the formation energies of charged states, and of those with a shallow or localised carrier.", "The remaining notes are on the crystal's structure and ground state.", "Without spin–orbit coupling, the gap in r²SCAN of a compound of Pb, Bi or Po can be far wider than the real one, as it is in PbTe and Bi₂Te₃.", "With spin–orbit coupling a gap in r²SCAN is usually too narrow, so it needn't be nearer the real one than the gap without."], "caution": "The crystal's structure or ground state is in some doubt; see the notes after the results.", "structure": {"cell": {"a": 7.019, "b": 8.015, "c": 19.64, "beta": 105.76}, "sites": [["Bi", "4e", 0.143, 0.1183, 0.0778], ["Bi", "4e", 0.347, 0.6106, 0.915], ["Te", "4e", 0.0351, 0.1643, 0.2542], ["Te", "4e", 0.1827, 0.6431, 0.0722], ["Te", "4e", 0.3395, 0.1197, 0.926], ["Te", "4e", 0.4874, 0.0846, 0.7424], ["O", "4e", 0.0571, 0.6762, 0.9702], ["O", "4e", 0.0637, 0.6466, 0.3444], ["O", "4e", 0.0991, 0.0717, 0.958], ["O", "4e", 0.2062, 0.5226, 0.7666], ["O", "4e", 0.2077, 0.154, 0.7493], ["O", "4e", 0.2439, 0.169, 0.3925], ["O", "4e", 0.321, 0.6544, 0.5836], ["O", "4e", 0.3673, 0.519, 0.0373], ["O", "4e", 0.3856, 0.6033, 0.1885], ["O", "4e", 0.4616, 0.1724, 0.0218], ["O", "4e", 0.4765, 0.224, 0.6649]], "relaxed_in": "r²SCAN", "starting_structure": "a measured one from the Crystallography Open Database"}, "values": {"host_band_gap_eV": 4.07, "stable_charges": [2, 0, -2], "transition_levels": [{"charges": "+2/0", "above_valence_band_eV": 2.12, "below_conduction_band_eV": 1.94}, {"charges": "0/-2", "above_valence_band_eV": 2.5, "below_conduction_band_eV": 1.57}], "formation_energy_with_fermi_level_at_valence_band_top_eV": {"+2": -3.04, "+1": -0.56, "0": 1.21, "-1": 4.13, "-2": 6.2}, "formation_energy_with_fermi_level_in_mid_gap_eV": 1.03, "growth_for_these_energies": {"favours_the_defect": "most", "chemical_potentials_from_elements_at_0_K_eV": {"O": -1.61}, "in_equilibrium_with": ["elemental Te", "solid Bi₂O(TeO₃)₂ from the Materials Project"]}, "opposite_growth": {"chemical_potentials_from_elements_at_0_K_eV": {"O": -1.15}, "in_equilibrium_with": ["solid TeO₂ from the Materials Project", "solid BiTeO₄ from the Materials Project"], "adds_to_formation_energy_eV": 0.47}, "capture_of_a_carrier": {"charge_before": -2, "captures": "hole", "zero_phonon_line_eV": 2.08, "relaxation_energy_eV": 1.04, "mean_phonon_energy_meV": 37, "huang_rhys_factor": null, "classical_barrier_to_nonradiative_capture_eV": 0.26, "emission_peak_if_radiative_eV": 1.03, "emission_width_at_300_K_eV": 0.59}}, "ground_state": {"method": "r²SCAN", "program": "our DFT code", "energy_above_hull_meV_per_atom": 0, "magnetic_order": "none"}, "notes_on_the_results": {"notes": ["Aligned by the mean electrostatic potential, HSE06's valence-band top lies 0.50 eV below r²SCAN's, and its conduction-band bottom 0.27 eV above r²SCAN's, whose gap is 3.30 eV with the supercell's settings. These values leave out spin–orbit coupling, which narrows the ground state's gap by 0.27 eV. Unless it is said below, a deep level stays put while those edges move, so its depth changes by that edge's shift.", "The level (+2/0) takes more than one electron at once (negative U), and there the charge +1 lies 0.35 eV higher. The level (0/−2) takes more than one electron at once (negative U), and there the charge −1 lies 0.42 eV higher.", "At a charge of +2, its nearest Te (at first 1.88 Å away) moves about 0.5 Å outwards. At a charge of 0, its nearest Te (at first 1.88 Å away) moves about 0.3 Å inwards. At a charge of −2, one O atom nearby moves 1.4 Å, and then has 1 Te at 1.94 Å and 1 Bi at 2.28 Å, while 3 other O atoms move 0.9 to 1.4 Å.", "At a charge of −2 the defect can capture a hole from the valence-band top, which frees 2.08 eV. The atoms then move, by 13.5 amu^½ Å in mass-weighted distance, and give 1.04 eV to phonons, so the emission peaks at 1.03 eV. Of that relaxation, 0.20 eV is the correction for the cell's size, mostly for the ions' polarisation beyond it. The motion and its forces are only those within the cell. By the forces that set off that motion, the phonons' mean energy is 37 meV, and so the Huang–Rhys factor is 28. That makes the band 0.46 eV wide at half its height in the cold, and 0.59 eV at 300 K. The two states' parabolas cross 0.26 eV up, which is the classical barrier to capture without light. Any error in HSE06's gap passes into these energies. This capture is at the level (−1/−2), 2.08 eV above the valence-band top and 1.99 eV below the conduction-band bottom. That isn't among the levels above, since the state at a charge of −1 misses being stable by 0.42 eV where it comes nearest. In that state, with one unpaired electron and 68% of the atoms' spin on one Te and one O, its nearest Te (at first 1.88 Å away) moves about 0.3 Å inwards. Stiff modes rule the phonons' mean energy, and far softer ones the atoms' motion, so that Huang–Rhys factor can't be trusted. The hole is taken from its band's edge, though by this method it first traps itself in this crystal, by 0.53 eV, which would lower the zero-phonon line by as much. In our tests in GaN, this method's emission peaks were 0.15 to 0.9 eV too low.", "O₂ is taken as no richer than at 1000 K and 1 bar, and all else is at 0 K. With the Fermi level less than 1.52 eV above the valence-band top, or less than 0.96 eV below the conduction-band bottom, its energy is below zero, so it would form until it had pushed the Fermi level back.", "The remaining notes are on the crystal's structure and ground state.", "The ground state's band edges weren't searched for again with spin–orbit coupling, so its gap with that may be too wide."]}, "run_times": {"this_property": ["Our DFT code, r²SCAN single point (68 atoms, 12 k-points): 15 s on 16 vCPUs (AMD EPYC).", "Our DFT code, HSE06 single point with band energies (68 atoms, 4 k-points, bands at 3 k-points): 6.6 min on 32 vCPUs (AMD EPYC).", "Our DFT code, r²SCAN single point with band energies (68 atoms, 24 k-points, bands at 4 k-points): 29 s on 16 vCPUs (AMD EPYC).", "Our DFT code, r²SCAN DFPT Γ-point phonons, permittivity and Born charges with their ground state (68 atoms, 12 k-points, further k-points of its own for the field's response): 11 min on 16 vCPUs (AMD EPYC).", "Our DFT code, r²SCAN DFPT Γ-point phonons with their ground state (68 atoms, 40 k-points): 42 min on 16 vCPUs (AMD EPYC).", "pydefect, finite-size charge corrections, 16 runs: 2 to 4 s each on 4 vCPUs, summing to 39 s.", "Its runs, timed or not, include those on the perfect crystal, and any on an element, but not those behind its hull of competing phases."]}}